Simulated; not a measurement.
{"formula": "Pt3ZnAl2", "space_group": "P4/mmm", "property": "Bader charges", "method": {"name": "r²SCAN, with Bader's analysis of the density", "program": "our DFT code", "known_error": "In our tests on over 100 crystals, our DFT code's and VASP's mean charges of an element differed by 0.01 e in the median, and by about 0.3 e at most, in perchlorates, where our DFT code's match a calculation with all the electrons."}, "notes": ["Sites are numbered by element in the order of the structure's list, and are given only where an element's atoms differ by 0.05 e or more.", "A Bader charge is not an oxidation state: in a salt it's usually smaller, and in an alloy it also counts how the atoms share the space.", "Our own script averages the atoms' charges, and gives any maximum of the density on a bond between two like atoms of a non-metal or metalloid to those atoms.", "Electrons between the atoms, as in an electride, count as an atom's unless the density has a maximum there.", "The values leave out spin–orbit coupling."], "structure": {"cell": {"a": 2.852, "c": 10.553}, "sites": [["Pt", "1a", 0, 0, 0], ["Pt", "2g", 0, 0, 0.3249], ["Zn", "1d", 0.5, 0.5, 0.5], ["Al", "2h", 0.5, 0.5, 0.1677]], "relaxed_in": "r²SCAN", "starting_structure": "a calculated one from the Alexandria database"}, "values": {"mean_charges_e": {"Pt": -1.66, "Zn": 0.61, "Al": 2.19}, "charges_of_unlike_sites_e": {"Pt1": -2.03, "Pt2": -1.48}, "mean_basin_volumes_Å3": {"Pt": 21.8, "Zn": 10.9, "Al": 4.8}}, "ground_state": {"method": "r²SCAN", "program": "our DFT code", "energy_above_hull_meV_per_atom": 61, "magnetic_order": "none"}, "run_times": {"this_property": ["Our DFT code, r²SCAN single point with Bader charges (6 atoms, 972 k-points): 18 s on 4 vCPUs (AMD EPYC)."]}}